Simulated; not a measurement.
{"title": "On fluorinated α-Al₂O₃(0001), with 15.3 F per nm², SiCl₄ hands one Cl to one Al atom that has 2 already, and leaves with one of the surface's halogen atoms", "sort": "barrier of a ligand exchange", "process": "A model of a step in thermal atomic layer etching. Materials and reagents are varied systematically, so this pair needn't be a known or workable etch.", "equation": "F* + SiCl₄ → Cl* + SiFCl₃", "notation": "A star marks what is bound to the surface. Each gas is the one written molecule, though some would condense or form dimers, as those of Al and Ga do strongly.", "surface": "fluorinated α-Al₂O₃(0001), with 15.3 F per nm². The reacting atom is one of the top Al atoms, chosen for its bonds to F. Before any exchange it has 3 O and 3 F as neighbours, of which no F is terminal. Only paths that hand the ligand to that atom were searched. It already carries 2 Cl in place of as many of the surface's F, in the lowest form that a search with the potential and DFT's relaxations found. That state may be metastable, since the learned potential met a form 0.20 eV below its own lowest, in which a ligand was no longer bonded to the reacting atom, and which DFT didn't calculate.", "series": [{"series": "On fluorides and fluorinated surfaces, SiCl₄ hands one Cl to a metal atom that has 2 already, and leaves with one of the surface's halogen atoms", "what_changes": "the surface", "here": "fluorinated α-Al₂O₃(0001), with 15.3 F per nm²"}, {"series": "On fluorinated α-Al₂O₃(0001), with 15.3 F per nm², a reagent hands one Cl to one Al atom that has 2 already, and leaves with one of the surface's halogen atoms", "what_changes": "the reagent", "here": "SiCl₄"}, {"series": "On fluorinated α-Al₂O₃(0001), with 15.3 F per nm², SiCl₄ hands one Cl after another to one Al atom", "what_changes": "the number that the atom has already", "here": 2}], "method": {"slab": "The slab was cut from the bulk crystal, with 4 Al–O₃–Al layers, of which the lowest is held. Each outer Al and its three O were replaced by three F. Its back has the same ending, which is held too. For this record DFT relaxed all but the 28 held atoms of the slab's 126 (Al₄₂O₄₂Cl₂F₄₀), in a periodic cell of 12.58 by 12.58 Å at 120° (1.37 nm²) that is 25 Å high.", "dft": "Plane-wave PAW DFT in our DFT code, with a cutoff of 570 eV (around which the plane waves fade out), the Γ point alone, Gaussian smearing of 0.02 eV and a dipole correction. Each gas is one molecule in a box, at the same cutoff. Structures were converged on r²SCAN+rVV10's own forces, to 0.03 eV/Å unless a doubt says otherwise, by our optimiser, in which a learned potential only chooses the next point. Each energy is then a single point with a search for lower electronic states, magnetic ones included. The values in HSE06-D3(BJ), rev-vdW-DF2, RPBE and ωB97M-V are such single points on r²SCAN+rVV10's structures, and not those methods' own minima or saddles. RPBE has no dispersion term, so can put a state that dispersion binds, as it does a large adsorbed molecule, far too high. VASP 6.6.1 repeated r²SCAN+rVV10's single points, with its own PAW datasets and a cutoff of 600 eV.", "search": "Paths were searched with the potential PET-MAD (PET-MAD-S 1.6, learned from r²SCAN without spin), with D3(BJ) added. From 64 choices of reacting atoms it relaxed 211 poses with the bonds half made, tried to climb from 40 of them to saddles, and drove the bonds from 20 other starts, and found 51 paths, repeats included. The choices were of these sorts: Si goes to a bridging F of the same Al atom; Si goes to a bridging F that isn't bonded to that Al atom. 3 of the lowest paths were then tried in DFT. The record gives one that runs downhill from the gas if there is one, and otherwise the lowest, preferring those without side reactions. Each saddle has a negative curvature in DFT, and was followed down on both sides. A lower path, or another reaction altogether, may exist. Any barrier between the gas and the path's start wasn't searched for in DFT. Where a path's products lie above its saddle, it was ranked mostly by their energy in the potential. The potential also searched for deeper bound states, from about 30 starts in which the ligand had already passed. By the potential, none was deep enough for its rise to the products to exceed the path's largest.", "zero_point_terms": "They are harmonic, from the vibrations of 15 atoms at and around the reacting bonds, with all the others held.", "warnings": "The optimiser's points go through the program's interface for dynamics, which can warn of a trajectory's energy whenever the search jumps to an unrelated structure. A real change of electronic state at a given structure shows against its single point, and is then listed as a doubt."}, "known_errors": ["This sort missed our check against the temperatures at which chlorosilanes begin to exchange Cl for F on fluoride powders, which tests only an order. Over 14 cases, the path's highest point over the free reagent in r²SCAN+rVV10 put 16 of 22 like pairs (73%) in the measured order, where the mark was 75% and chance gives 50%. No other reagent or sort of surface was tested. Si(CH₃)₄, which doesn't react, lay above SiCl₄ on 5 of the 5 fluorides that have both values, where the mark was 5 of 6. No single step's measured barrier was found.", "A search with twice the effort and another seed led DFT to a highest saddle or a product over 0.1 eV lower in 8 of 28 repeated cases (by up to 1.19 eV), and to another sort of outcome in 3. On bare oxides alone, it found a lower one in 4 of 7. A finer k-mesh changed 14 cases' energies by 0.003 eV on average (0.4% of their mean size), and by at most 0.01.", "Molecules and crystals passed our check of the changes between like cases, against measured or tabulated enthalpies, which include the vibrations that these energies lack. r²SCAN+rVV10's mean errors, with their shares of the enthalpies' mean size, were 0.17 eV (5%) for 19 sublimations of halides, 0.10 eV (9%) for 13 gaseous dimers and adducts, 0.31 eV (33%) for 9 gas reactions that each exchange two to four F for Cl (half of it from InF₃ alone) and 0.33 eV (35%) for 4 reactions that form gaseous acetylacetonates. In the first two groups its values mostly lie above the enthalpies. On r²SCAN+rVV10's structures the four shares were 4, 8, 50 and 52% in HSE06-D3(BJ); 11, 10, 39 and 46% in rev-vdW-DF2; 43, 42, 41 and 53% in RPBE; 4, 5, 35 and 24% in ωB97M-V.", "Energies are electronic ones, extrapolated to no smearing, with no zero-point, thermal or entropy terms and no spin–orbit coupling. They hold for this slab and coverage, and the slab's size wasn't varied for this case."], "doubts": ["Its metal atoms are sixfold, under a closed layer of bridging F, so it's probably far less reactive than a rough fluorinated surface.", "Some of these results are doubtful; see the notes after them."], "reacting_bonds": {"site_and_mechanism": "Si goes to a bridging F that isn't bonded to that Al atom", "bonds_to_form": ["Cl131–Al104", "Si127–F114"], "bonds_to_break": ["Si127–Cl131"]}, "outcome": "One saddle was found on the path.", "values": [{"quantity": "barrier", "definition": "The energy of the saddle less that of the adsorbed complex. The path itself starts 1.38 eV above the latter, and no barrier between those two was calculated.", "eV": {"r²SCAN+rVV10": 2.76, "HSE06-D3(BJ)": 2.85, "rev-vdW-DF2": 2.4, "RPBE": 2.03, "ωB97M-V": 2.76, "r²SCAN+rVV10 in VASP": 2.85}, "agreement": "The slab's 4 methods with dispersion span 0.45 eV, or 16% of r²SCAN+rVV10's value.", "zero_point_term_to_add_eV": {"r²SCAN+rVV10": -0.03}}, {"quantity": "saddle's energy from the gas", "definition": "The energy of the saddle less that of the reactants apart. It's negative where the saddle lies below the gas's level.", "eV": {"r²SCAN+rVV10": 2.41, "HSE06-D3(BJ)": 2.37, "rev-vdW-DF2": 2.09, "RPBE": 2.23, "ωB97M-V": 2.37, "r²SCAN+rVV10 in VASP": 2.5}, "agreement": "The slab's 4 methods with dispersion agree on the sign, and span 0.32 eV, or 13% of r²SCAN+rVV10's value. RPBE, without dispersion, has the same sign as r²SCAN+rVV10.", "zero_point_term_to_add_eV": {"r²SCAN+rVV10": -0.02}}, {"quantity": "reverse barrier", "definition": "The energy of the saddle less that of the path's end.", "eV": {"r²SCAN+rVV10": 1.11, "HSE06-D3(BJ)": 1.11, "rev-vdW-DF2": 0.97, "RPBE": 0.91, "ωB97M-V": 1.16, "r²SCAN+rVV10 in VASP": 1.11}, "agreement": "The slab's 4 methods with dispersion span 0.19 eV, or 17% of r²SCAN+rVV10's value.", "zero_point_term_to_add_eV": {"r²SCAN+rVV10": -0.02}}, {"quantity": "largest rise", "definition": "Each method's own largest rise from one state to a later one, between the reactants and the products, among the states that it calculated. In r²SCAN+rVV10 it's from the adsorbed complex to the saddle.", "eV": {"r²SCAN+rVV10": 2.76, "HSE06-D3(BJ)": 2.85, "rev-vdW-DF2": 2.4, "RPBE": 2.23, "ωB97M-V": 2.76, "r²SCAN+rVV10 in VASP": 2.85}, "agreement": "The slab's 4 methods with dispersion span 0.45 eV, or 16% of r²SCAN+rVV10's value.", "zero_point_term_to_add_eV": {"r²SCAN+rVV10": -0.03}}, {"quantity": "adsorption energy", "definition": "The energy of the adsorbed complex less that of the reactants apart. It's negative where the gas binds, before it reacts. Only places near the reacting sites were searched.", "eV": {"r²SCAN+rVV10": -0.35, "HSE06-D3(BJ)": -0.48, "rev-vdW-DF2": -0.31, "RPBE": 0.2, "ωB97M-V": -0.38, "r²SCAN+rVV10 in VASP": -0.36}, "agreement": "The slab's 4 methods with dispersion agree on the sign, and span 0.17 eV, or 49% of r²SCAN+rVV10's value. RPBE, without dispersion, has the opposite sign to r²SCAN+rVV10.", "zero_point_term_to_add_eV": {"r²SCAN+rVV10": 0.01}}, {"quantity": "reaction energy", "definition": "The energy of the products apart less that of the reactants apart. It's negative where the step releases energy. The surface after was relaxed from this path's end, and may not be in its lowest form.", "eV": {"r²SCAN+rVV10": 2.1, "HSE06-D3(BJ)": 2.05, "rev-vdW-DF2": 1.68, "RPBE": 0.61, "ωB97M-V": 2.08, "r²SCAN+rVV10 in VASP": 2.2}, "agreement": "The slab's 4 methods with dispersion agree on the sign, and span 0.42 eV, or 20% of r²SCAN+rVV10's value. RPBE, without dispersion, has the same sign as r²SCAN+rVV10.", "zero_point_term_to_add_eV": {"r²SCAN+rVV10": -0.03}}, {"quantity": "reaction energy before anything leaves", "definition": "The energy of the path's end less that of the reactants apart.", "eV": {"r²SCAN+rVV10": 1.31, "HSE06-D3(BJ)": 1.25, "rev-vdW-DF2": 1.12, "RPBE": 1.32, "ωB97M-V": 1.22, "r²SCAN+rVV10 in VASP": 1.38}, "agreement": "The slab's 4 methods with dispersion agree on the sign, and span 0.19 eV, or 15% of r²SCAN+rVV10's value. RPBE, without dispersion, has the same sign as r²SCAN+rVV10.", "zero_point_term_to_add_eV": {"r²SCAN+rVV10": 0.0}}, {"quantity": "desorption energy of what leaves", "definition": "The energy of the products apart less that of the path's end. It includes the surface's relaxation afterwards, and no barrier to it was searched for.", "eV": {"r²SCAN+rVV10": 0.79, "HSE06-D3(BJ)": 0.8, "rev-vdW-DF2": 0.56, "RPBE": -0.71, "ωB97M-V": 0.86, "r²SCAN+rVV10 in VASP": 0.82}, "agreement": "The slab's 4 methods with dispersion agree on the sign, and span 0.30 eV, or 38% of r²SCAN+rVV10's value. RPBE, without dispersion, has the opposite sign to r²SCAN+rVV10.", "zero_point_term_to_add_eV": {"r²SCAN+rVV10": -0.03}}, {"quantity": "reaction energy once the surface has settled", "definition": "The same equation's energy, with the surface after in the lowest form that a separate search found for the ligand on that atom. It was relaxed by DFT, at a cutoff of 570 eV throughout, and no path to it was calculated. This record's doubts don't cover that form. r²SCAN+rVV10 chose that product, and in RPBE the path's own is lower.", "eV": {"r²SCAN+rVV10": 0.89, "rev-vdW-DF2": 0.87, "RPBE": 1.13, "HSE06-D3(BJ)": 0.76, "ωB97M-V": 0.81}, "agreement": "The slab's 4 methods with dispersion agree on the sign, and span 0.13 eV, or 15% of r²SCAN+rVV10's value. RPBE, without dispersion, has the same sign as r²SCAN+rVV10."}], "rate_constants": {"about": "log₁₀ of rates in s⁻¹ over one saddle at one site, by harmonic transition-state theory. Each takes its method's energies, and r²SCAN+rVV10's quantum vibrations of the atoms that the zero-point terms cover, with those under 50 cm⁻¹ raised to that. The spread is that of the methods with dispersion. It isn't the whole error, since tunnelling, other paths, anharmonic motion and the other atoms' entropy are left out. None is given where a barrier is too low for the theory, or from a molecule that the method binds by under 3kT. They haven't been checked against measurements, and aren't rates of growth or etching.", "tables": [{"of": "From the gas over the saddle. It's for a free site and an ideal gas at 1 Torr, and holds while adsorbed molecules mostly desorb again. None is given where they would mostly fill the site.", "rates": [{"celsius": 150, "log10_per_second": {"r²SCAN+rVV10": -26.6, "HSE06-D3(BJ)": -26.0, "rev-vdW-DF2": -22.7, "RPBE": -24.3, "ωB97M-V": -26.1}, "spread_in_decades": 3.9}, {"celsius": 250, "log10_per_second": {"r²SCAN+rVV10": -20.9, "HSE06-D3(BJ)": -20.4, "rev-vdW-DF2": -17.8, "RPBE": -19.1, "ωB97M-V": -20.5}, "spread_in_decades": 3.1}, {"celsius": 350, "log10_per_second": {"r²SCAN+rVV10": -17.0, "HSE06-D3(BJ)": -16.6, "rev-vdW-DF2": -14.4, "RPBE": -15.5, "ωB97M-V": -16.7}, "spread_in_decades": 2.6}]}, {"of": "From the adsorbed complex over the saddle. The molecule can desorb instead, so this doesn't rank gases by how readily they react.", "rates": [{"celsius": 150, "log10_per_second": {"r²SCAN+rVV10": -19.2, "HSE06-D3(BJ)": -20.2, "rev-vdW-DF2": -14.8, "RPBE": null, "ωB97M-V": -19.1}, "spread_in_decades": 5.4}, {"celsius": 250, "log10_per_second": {"r²SCAN+rVV10": -12.9, "HSE06-D3(BJ)": -13.7, "rev-vdW-DF2": -9.4, "RPBE": null, "ωB97M-V": -12.9}, "spread_in_decades": 4.3}, {"celsius": 350, "log10_per_second": {"r²SCAN+rVV10": -8.6, "HSE06-D3(BJ)": -9.3, "rev-vdW-DF2": -5.7, "RPBE": null, "ωB97M-V": -8.6}, "spread_in_decades": 3.6}]}, {"of": "Backwards from the path's end over the saddle. The molecule can desorb instead, so this doesn't rank gases by how readily they react.", "rates": [{"celsius": 150, "log10_per_second": {"r²SCAN+rVV10": -0.4, "HSE06-D3(BJ)": -0.5, "rev-vdW-DF2": 1.2, "RPBE": null, "ωB97M-V": -1.0}, "spread_in_decades": 2.2}, {"celsius": 250, "log10_per_second": {"r²SCAN+rVV10": 2.1, "HSE06-D3(BJ)": 2.0, "rev-vdW-DF2": 3.4, "RPBE": null, "ωB97M-V": 1.6}, "spread_in_decades": 1.8}, {"celsius": 350, "log10_per_second": {"r²SCAN+rVV10": 3.8, "HSE06-D3(BJ)": 3.7, "rev-vdW-DF2": 4.8, "RPBE": null, "ωB97M-V": 3.4}, "spread_in_decades": 1.4}]}]}, "states": {"about": "All of these are r²SCAN+rVV10's, unless a key names another method. An atom's number is its place in the cell, and a bonded neighbour is any atom within about 1.3 times the sum of the covalent radii, which at a saddle can be a mere contact. Energies count from the surface before the step, with any arriving gas far away. An imaginary wavenumber is from DFT's curvature along a direction that the optimiser's model gave, so its size is a lower limit. A slab's gap and edges are those of the whole thin slab at its k-points, surface states and underside included, so they aren't the material's own. Where a molecule has no bound empty level, its LUMO is a state of its box. The dipole is the whole cell's, and is positive where its positive end is on top.", "in_order": [{"state": "the surface before the step", "is": "a minimum", "bonded_neighbours_Å": {"Al104": "F115 1.77, O79 1.93, O74 1.93, O73 1.94, Cl126 2.20, Cl125 2.21", "F114": "Al101 1.75, Al96 1.85"}, "bader_charges_e": {"Al104": 2.57, "F114": -0.89}, "gap_eV": {"r²SCAN+rVV10": 6.73, "HSE06-D3(BJ)": 7.54}, "band_edges_from_the_vacuum_eV": {"r²SCAN+rVV10": {"highest_filled": -8.36, "lowest_empty": -1.63}, "HSE06-D3(BJ)": {"highest_filled": -9.05, "lowest_empty": -1.5}}, "dipole_e_Å": -0.07}, {"state": "the arriving gas", "is": "a molecule of SiCl₄", "lengths_Å": {"Si127–Cl131": 2.02}, "bonded_neighbours_Å": {"Si127": "Cl131 2.02, Cl128 2.02, Cl129 2.02, Cl130 2.02", "Cl131": "Si127 2.02"}, "bader_charges_e": {"Si127": 3.03, "Cl131": -0.76}, "homo_lumo_gap_eV": {"r²SCAN+rVV10": 7.08, "HSE06-D3(BJ)": 7.89}}, {"state": "the adsorbed complex", "is": "a minimum off the path, the lowest that was found with the gas whole, which may lie at another site", "energy_eV": -0.35, "lengths_Å": {"Si127–Cl131": 2.02, "Cl131–F115": 3.19, "Cl128–F120": 3.27}, "bonded_neighbours_Å": {"F115": "Al104 1.77, Al96 1.82", "F120": "Al105 1.75, Al96 1.84", "Si127": "Cl129 2.02, Cl131 2.02, Cl130 2.02, Cl128 2.02", "Cl128": "Si127 2.02", "Cl131": "Si127 2.02"}, "bader_charges_e": {"F115": -0.9, "F120": -0.9, "Si127": 3.03, "Cl128": -0.75, "Cl131": -0.75, "sum over the atoms from the gas": 0.02}, "gap_eV": {"r²SCAN+rVV10": 6.68, "HSE06-D3(BJ)": 7.49}, "dipole_e_Å": -0.08}, {"state": "the path's start", "is": "a minimum", "energy_eV": 1.03, "lengths_Å": {"Cl131–Al104": 2.38, "Si127–F114": 4.38, "Si127–Cl131": 2.13}, "other_bonds_since_the_reactants": "O73–Al104, O74–Al104, O79–Al104, Al92–Cl126 and Al95–Cl125 parted"}, {"state": "the saddle", "is": "a saddle", "energy_eV": 2.41, "lengths_Å": {"Cl131–Al104": 2.2, "Si127–F114": 1.94, "Si127–Cl131": 2.44}, "angles_deg": {"Si127–Cl131–Al104": 104, "Cl131–Si127–F114": 80}, "imaginary_wavenumber_per_cm": 99, "bonded_neighbours_Å": {"Al104": "F115 1.73, Cl125 2.08, Cl126 2.11, Cl131 2.20", "F114": "Al101 1.88, Si127 1.94", "Si127": "F114 1.94, Cl128 2.01, Cl130 2.03, Cl129 2.06, Cl131 2.44", "Cl131": "Al104 2.20, Si127 2.44"}, "bader_charges_e": {"Al104": 2.51, "F114": -0.9, "Si127": 2.98, "Cl131": -0.75}, "gap_eV": {"r²SCAN+rVV10": 4.35, "HSE06-D3(BJ)": 5.27}, "dipole_e_Å": 0.25, "other_bonds_since_the_reactants": "O73–Al104, O74–Al104, O79–Al104, Al92–Cl126, Al95–Cl125 and Al96–F114 parted"}, {"state": "the path's end", "is": "a minimum", "energy_eV": 1.31, "lengths_Å": {"Cl131–Al104": 2.09, "Si127–F114": 1.68, "Si127–Cl131": 3.93}, "bonded_neighbours_Å": {"Al104": "F115 1.77, Cl131 2.09, Cl125 2.10, Cl126 2.16", "F114": "Si127 1.68, Al101 2.07", "Si127": "F114 1.68, Cl128 1.99, Cl129 1.99, Cl130 1.99", "Cl131": "Al104 2.09"}, "bader_charges_e": {"Al104": 2.51, "F114": -0.9, "Si127": 3.12, "Cl131": -0.82}, "gap_eV": {"r²SCAN+rVV10": 5.75, "HSE06-D3(BJ)": 6.62}, "dipole_e_Å": 0.33, "other_bonds_since_the_reactants": "O73–Al104, O74–Al104, O79–Al104, Al95–Cl125 and Al96–F114 parted"}, {"state": "the surface after the step", "is": "a minimum", "lengths_Å": {"Cl131–Al104": 2.08}, "bonded_neighbours_Å": {"Al104": "F115 1.79, Cl131 2.08, Cl125 2.09, Cl126 2.19", "Cl131": "Al104 2.08"}, "bader_charges_e": {"Al104": 2.51, "Cl131": -0.81}, "gap_eV": {"r²SCAN+rVV10": 4.93, "HSE06-D3(BJ)": 5.9}, "band_edges_from_the_vacuum_eV": {"r²SCAN+rVV10": {"highest_filled": -8.25, "lowest_empty": -3.32}, "HSE06-D3(BJ)": {"highest_filled": -8.9, "lowest_empty": -3.0}}, "dipole_e_Å": -0.23, "other_bonds_since_the_reactants": "O73–Al104, O74–Al104, O79–Al104 and Al95–Cl125 parted"}, {"state": "the leaving gas", "is": "a molecule of SiCl₃F", "lengths_Å": {"Si127–F114": 1.57}, "bonded_neighbours_Å": {"F114": "Si127 1.57", "Si127": "F114 1.57, Cl128 2.01, Cl130 2.01, Cl129 2.01"}, "bader_charges_e": {"F114": -0.86, "Si127": 3.14}, "homo_lumo_gap_eV": {"r²SCAN+rVV10": 7.46, "HSE06-D3(BJ)": 8.19}}]}, "structures": {"about": "Positions in Å of the reacting groups and the atoms that hold them, with the vacuum along +z. The minima and saddles are r²SCAN+rVV10's. The slab is periodic in its plane, so two bonded atoms may be printed a cell apart.", "the path's start": "Al96 -0.86 -2.52 11.11; Al101 -3.58 -3.12 11.46; Al104 -0.80 -0.60 14.03; F114 -2.06 -3.41 12.30; F115 -1.14 -1.17 12.47; Cl125 -0.04 -1.96 15.40; Cl126 0.00 1.32 13.85; Si127 -3.92 -1.72 15.88; Cl128 -5.87 -1.38 15.59; Cl129 -3.40 -1.51 17.80; Cl130 -3.33 -3.47 15.14; Cl131 -2.99 -0.13 14.84", "the saddle": "Al96 -0.76 -2.46 10.98; Al101 -3.66 -3.09 11.55; Al104 -0.64 -0.59 13.86; F114 -2.54 -3.28 13.06; F115 -1.08 -1.27 12.33; Cl125 0.86 -1.62 14.86; Cl126 -0.19 1.41 13.40; Si127 -2.64 -3.44 14.98; Cl128 -4.65 -3.58 15.11; Cl129 -1.96 -3.06 16.89; Cl130 -1.67 -5.19 14.73; Cl131 -2.60 -1.01 14.75", "the path's end": "Al96 -0.76 -2.43 11.03; Al101 -3.69 -3.12 11.46; Al104 -0.55 -0.39 13.81; F114 -2.46 -3.71 13.02; F115 -1.21 -1.36 12.49; Cl125 1.37 -1.10 14.32; Cl126 -0.16 1.52 12.89; Si127 -2.62 -4.01 14.66; Cl128 -4.16 -2.90 15.25; Cl129 -0.83 -3.50 15.38; Cl130 -2.96 -5.94 15.04; Cl131 -2.01 -0.18 15.29"}, "notes_on_the_results": {"doubts": ["The path's start lies 1.38 eV above the adsorbed complex. No path up to it was converged, so a higher saddle may lie there.", "Another proposed path, which might be lower, came to nothing in DFT. A fragment took another site first.", "By the surface after the step, Al104 has lost 3 further bonds and risen 2.4 Å. So this path also pulls that atom from its site, and says little about the step at a more open one.", "This path leaves the surface 1.21 eV above its lowest form, so its reaction energy, and any rise to its products, overstate what the exchange has to cost."]}, "run_times": ["search for low forms with the learned potential PET-MAD and D3(BJ), 3 runs (126 atoms): 1,216 to 1,419 s each on 16 vCPUs (AMD EPYC).", "r²SCAN+rVV10 relaxation in our DFT code, with the learned potential PET-MAD choosing the steps, 9 runs (126 to 131 atoms): 31 to 153 s each on 16 vCPUs (AMD EPYC, Intel Xeon).", "r²SCAN+rVV10 single point in our DFT code, with a search for lower electronic states, 12 runs (126 to 131 atoms): 44 to 132 s each on 16 vCPUs (AMD EPYC, Intel Xeon, Intel Xeon Platinum 8488C).", "search for a molecule's low forms with the learned potential OrbMol-v2, 2 runs (5 atoms): 13 to 18 s each on 8 vCPUs (AMD EPYC).", "search for the step's paths with the learned potential PET-MAD and D3(BJ) (131 atoms): 4,126 s on 16 vCPUs (Intel Xeon).", "r²SCAN+rVV10 relaxation of a molecule in our DFT code, with the learned potential PET-MAD choosing the steps, 3 runs (5 atoms): 16 to 66 s each on 8 vCPUs (AMD EPYC, Intel Xeon).", "r²SCAN+rVV10 single point of a molecule in our DFT code, with a search for lower electronic states, 5 runs (5 atoms): 22 to 37 s each on 8 vCPUs (AMD EPYC, AMD EPYC 9755).", "r²SCAN+rVV10 search for saddles and their ends in our DFT code, with the learned potential PET-MAD choosing the steps (131 atoms): 2,654 s on 16 vCPUs (AMD EPYC).", "rev-vdW-DF2 single point of a molecule in our DFT code, with a search for lower electronic states, 4 runs (5 atoms): 15 to 26 s each on 8 vCPUs (AMD EPYC).", "RPBE single point of a molecule in our DFT code, with a search for lower electronic states, 4 runs (5 atoms): 8 to 12 s each on 8 vCPUs (AMD EPYC).", "HSE06-D3(BJ) single point of a molecule in our DFT code, with a search for lower electronic states, 4 runs (5 atoms): 16 to 29 s each on 8 vCPUs (AMD EPYC).", "ωB97M-V single point of a molecule in our DFT code, with a search for lower electronic states, 4 runs (5 atoms): 55 to 99 s each on 8 vCPUs (AMD EPYC).", "rev-vdW-DF2 single point in our DFT code, with a search for lower electronic states, 4 runs (126 atoms): 33 to 66 s each on 16 vCPUs (AMD EPYC, Intel Xeon).", "RPBE single point in our DFT code, with a search for lower electronic states, 4 runs (126 atoms): 27 to 41 s each on 16 vCPUs (AMD EPYC, Intel Xeon).", "HSE06-D3(BJ) single point in our DFT code, with a search for lower electronic states (126 atoms): 332 s on 16 vCPUs (Intel Xeon).", "ωB97M-V single point in our DFT code, with a search for lower electronic states (126 atoms): 1,950 s on 16 vCPUs (Intel Xeon).", "rev-vdW-DF2 single points on 4 structures in our DFT code, with a search for lower electronic states (131 atoms): 238 s on 16 vCPUs (AMD EPYC).", "RPBE single points on 4 structures in our DFT code, with a search for lower electronic states (131 atoms): 206 s on 16 vCPUs (AMD EPYC).", "HSE06-D3(BJ) single points on 4 structures in our DFT code, with a search for lower electronic states (131 atoms): 83 s on one H100.", "ωB97M-V single points on 4 structures in our DFT code, with a search for lower electronic states (131 atoms): 98 s on one H100.", "r²SCAN+rVV10 force constants by finite differences in our DFT code, 5 runs (126 to 131 atoms): 592 to 1,111 s each on 16 vCPUs (AMD EPYC, Intel Xeon, Intel Xeon 6975P-C).", "r²SCAN+rVV10 force constants by finite differences in our DFT code, 2 runs (5 atoms): 74 to 100 s each on 8 vCPUs (AMD EPYC).", "search for bound states with the learned potential PET-MAD and D3(BJ) (131 atoms): 424 s on 16 vCPUs (AMD EPYC).", "HSE06-D3(BJ) single point in our DFT code, with a search for lower electronic states, 3 runs (126 atoms): 12 to 20 s each on one H200.", "ωB97M-V single point in our DFT code, with a search for lower electronic states, 3 runs (126 atoms): 25 to 30 s each on one H200.", "r²SCAN+rVV10 relaxation of a molecule in our DFT code, with the learned potential OrbMol-v2 choosing the steps, 2 runs (5 atoms): 16 to 17 s each on 16 vCPUs (AMD EPYC)."]}